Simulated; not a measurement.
{"formula": "YF3", "space_group": "Pnma", "property": "surface energy and band edges", "of": {"face": "(1 0 1)", "termination": "F, with F at 0.64 Å beneath it as cut"}, "method": {"name": "r²SCAN on a slab, with HSE06 for the band edges that are marked so", "program": "dft", "known_error": "In our tests on ten faces, ionisation energies were on average 0.4 eV off in HSE06 and 0.8 in r²SCAN, and up to 1.1 and 1.7 too low (MgO), and seven faces' affinities 0.3 and 0.4 eV off on average, and up to 0.9 and 1.2; the surface energy is untested."}, "notes": ["The band edges are the crystal's own, and leave out the face's states in the gap.", "The cut isn't flat, but goes round some atoms.", "The cut breaks 15.1 Y–F (2.29 to 2.50 Å) bonds per nm², for the two new faces together.", "The slab is bare and stoichiometric. A learned potential (PET-OMat) chose its cut and starting positions, from which r²SCAN relaxed it, with its middle held. A reconstruction may have been missed.", "The remaining notes are on the crystal's structure and ground state.", "The gap of a halide in r²SCAN is typically 25 to 35% too narrow, by our tests."], "caution": "Some of these results are doubtful; see the notes after them.", "structure": {"cell": {"a": 6.376, "b": 6.863, "c": 4.377}, "sites": [["Y", "4c", 0.1311, 0.25, 0.062], ["F", "4c", 0.4774, 0.25, 0.9118], ["F", "8d", 0.1653, 0.5632, 0.8796]], "relaxed_in": "r²SCAN", "starting_structure": "a measured one from the Crystallography Open Database", "slab": {"atoms": 80, "thickness_A": 18.0, "surface_cell": {"a": 6.86, "b": 7.73, "gamma": 90.0}}}, "values": {"surface_energy_J_per_m2": 0.65, "ionisation_energy_eV": 9.72, "electron_affinity_eV": 1.05, "ionisation_energy_hse06_eV": 10.85, "electron_affinity_hse06_eV": 0.6, "gap_at_face_eV": 7.69, "filled_surface_states_above_valence_top_eV": 0.53, "empty_surface_states_below_conduction_bottom_eV": 0.45, "tensile_surface_stress_averaged_over_directions_N_per_m": 2.1, "outer_atoms_move_out_from_slab_middle_A": {"F": -0.11}}, "ground_state": {"method": "r²SCAN", "program": "dft", "energy_above_hull_meV_per_atom": 0, "magnetic_order": "none"}, "notes_on_the_results": {"notes": ["The gap is wider than any in our tests, so the band edges may be off by more than in those."]}, "run_times": {"this_property": ["The learned potential PET-OMat, first guess at the structure, which DFT may not use (16 atoms): 11 s on 4 vCPUs (AMD EPYC).", "The learned potential PET-OMat, screening and relaxations of candidate slabs, 3 runs (at most 128 atoms): from 55 s (1 face) to 5.6 min (13 faces) on 16 vCPUs, summing to 7.8 min.", "r²SCAN relaxation in a fixed cell, 6 runs (cell with vacuum): from 14 s (48 atoms, 12 k-points, 2 steps) to 3.6 min (48 atoms, 9 k-points, 9 steps) on 16 vCPUs, summing to 13 min.", "r²SCAN single point, 5 runs (cell with vacuum): from 10 s (32 atoms, 20 k-points) to 59 s (80 atoms, 9 k-points) on 16 vCPUs, summing to 2.7 min.", "r²SCAN single point, 7 runs: from 5 s (16 atoms, 80 k-points) to 57 s (48 atoms, 12 k-points, cell with vacuum) on 4 vCPUs (AMD EPYC), summing to 2.2 min.", "r²SCAN single point with band energies, 3 runs (cell with vacuum): from 25 s (48 atoms, 20 k-points, bands at 26 k-points) to 3.1 min (80 atoms, 12 k-points, bands at 16 k-points) on 16 vCPUs (AMD EPYC), summing to 6.3 min.", "r²SCAN single point with band energies, 2 runs (16 atoms, bands at 1 k-point): 3 s (45 k-points) and 4 s (54 k-points) on 4 vCPUs (AMD EPYC).", "HSE06 single point with band energies (16 atoms, 45 k-points, bands at 2 k-points): 37 s on 16 vCPUs (Intel Xeon).", "HSE06 single point, 3 runs (cell with vacuum): from 69 s (32 atoms, 6 k-points) to 5.2 min (48 atoms, 4 k-points) on 16 vCPUs (AMD EPYC), summing to 10 min.", "Together these used 11 vCPU-hours.", "These runs were for 3 cuts of its faces together."]}}